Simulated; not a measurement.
{"formula": "Sr2Ni3CuGe4", "space_group": "P-4m2", "property": "relaxed structure and formation energy", "method": {"name": "r²SCAN", "program": "dft", "known_error": "On alloys and other crystals with few anions or none in our tests, it missed measured formation enthalpies by 0.05 eV per atom and volumes by 1.5% on average. Its competing phases and elements may have used any of our builds. Put on one zero, their energies agreed within 0.13 meV per atom in nine of ten, but about one magnetic run in fifty ended in another state."}, "notes": ["A learned potential took the relaxation's first steps, and DFT finished it. No distortion of lower symmetry was looked for, except any that an order of spins or orbitals brings, so the crystal may be unstable against one.", "The hull is built from a list of measured and predicted phases of these elements, in the same method. Most of those were relaxed by a learned potential and then loosely by DFT, which in a few left the potential's cell as it was.", "In our tests the cohesive energies of 22 transition metals missed by 0.4 eV per atom on average, and a compound carries its elements' errors in proportion.", "The states at the Fermi level are averaged over about 0.1 eV.", "A label such as Ni1 counts that element's sites, in the structure's order.", "The formation energy is relative to fcc Sr (ferromagnetic in r²SCAN, unlike the real metal; the moments lower that metal by about 8 meV per Sr atom), ferromagnetic fcc Ni, fcc Cu and diamond Ge.", "Our list of phases has no other structure of this formula, so none was compared."], "structure": {"cell": {"a": 4.22, "c": 9.817}, "sites": [["Sr", "2g", 0, 0.5, 0.2499], ["Ni", "1a", 0, 0, 0], ["Ni", "2g", 0, 0.5, 0.6208], ["Cu", "1b", 0.5, 0.5, 0], ["Ge", "1c", 0.5, 0.5, 0.5], ["Ge", "1d", 0, 0, 0.5], ["Ge", "2g", 0, 0.5, 0.8746]], "relaxed_in": "r²SCAN", "before_relaxation": {"source": "a calculated one from the Alexandria database", "space_group": "P-4m2", "cell": {"a": 4.234, "c": 10.006}, "sites": [["Sr", "2g", 0, 0.5, 0.2502], ["Ni", "1a", 0, 0, 0], ["Ni", "2g", 0, 0.5, 0.623], ["Cu", "1b", 0.5, 0.5, 0], ["Ge", "1c", 0.5, 0.5, 0.5], ["Ge", "1d", 0, 0, 0.5], ["Ge", "2g", 0, 0.5, 0.8732]]}}, "values": {"formation_energy_eV_per_atom": -0.449, "energy_above_hull_meV_per_atom": 45, "cohesive_energy_eV_per_atom": 4.14, "band_gap_eV": 0.0, "states_at_fermi_level_per_eV_per_atom": 0.5, "unenhanced_sommerfeld_coefficient_mJ_per_K2_per_mol_of_atoms": 1.19, "density_g_per_cm3": 6.7, "volume_Å3_per_atom": 17.48, "magnetic_order": "none", "dimensions_of_bonding": 3, "is_polar": false, "nearest_neighbours_Å": {"Ni–Ge": 2.42, "Cu–Ge": 2.44, "Sr–Ge": 3.22}, "neighbours": {"Sr": "8 Ge (4 at 3.22 and 4 at 3.24 Å), 6 Ni at 3.24 Å and 2 Cu at 3.24 Å [1 more Ge at 3.68 Å]", "Ni1": "4 Ge at 2.44 Å, 4 Cu at 2.98 Å and 4 Sr at 3.24 Å", "Ni2": "5 Ge (4 at 2.42 and 1 at 2.49 Å) and 4 Sr at 3.24 Å", "Cu": "4 Ge at 2.44 Å, 4 Ni at 2.98 Å and 4 Sr at 3.24 Å", "Ge1 and Ge2": "4 Ni at 2.42 Å, 4 Ge at 2.98 Å and 4 Sr at 3.24 Å", "Ge3": "3 Ni (2 at 2.44 and 1 at 2.49 Å), 2 Cu at 2.44 Å and 4 Sr at 3.22 Å [1 more Sr at 3.68 Å]"}, "shortest_distances_of_other_pairs_Å": {"Ni–Ni": 3.81}, "lowest_mixture_of_other_formulas": [{"formula": "SrNi5Ge3", "space_group": "Cmcm", "share_of_atoms": 0.54, "formation_energy_eV_per_atom": -0.428, "structure_is_from": "Alexandria"}, {"formula": "Sr2CuGe3", "space_group": "Fmmm", "share_of_atoms": 0.36, "formation_energy_eV_per_atom": -0.617, "structure_is_from": "Alexandria"}, {"formula": "SrCu2Ge2", "space_group": "I4/mmm", "share_of_atoms": 0.1, "formation_energy_eV_per_atom": -0.403, "structure_is_from": "the Materials Project"}], "energy_above_that_mixture_meV_per_atom": 45}, "notes_on_the_results": {"notes": ["No lower state came from starting with parallel or opposed spins."]}, "run_times": {"relaxation_and_ground_state": ["The learned potential PET-OMat, first guess at the structure, which DFT may not use (10 atoms): 12 s on 4 vCPUs (AMD EPYC).", "r²SCAN single point, 9 runs: from 14 s (10 atoms, 196 k-points, light settings) to 55 s (20 atoms, 98 k-points, spin-polarised, light settings) on 4 vCPUs (AMD EPYC), summing to 3.9 min.", "r²SCAN single point, 2 runs (20 atoms, spin-polarised, light settings): 22 s (100 k-points) and 27 s (128 k-points) on 16 vCPUs (AMD EPYC).", "r²SCAN relaxation (10 atoms, 256 k-points, 5 steps): 7 s on 16 vCPUs (AMD EPYC).", "r²SCAN single point with band energies (10 atoms, 256 k-points, bands at 126 k-points): 16 s on 16 vCPUs (AMD EPYC).", "Together these used 36 vCPU-minutes."]}}